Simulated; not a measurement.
{"material": "amorphous SiO₂/largely crystalline HfO₂ with an oxide layer of 50% In and 50% U", "family": "dipole layers between amorphous silica and largely crystalline hafnia", "design": {"dopant": "U", "codopant": "In", "share": 50}, "added_cations_1e14_per_cm2": {"In": 3.63, "U": 3.63}, "method": "Learned potentials made this structure. NEP89 quenched the two films, and PET-MAD relaxed them, and then, with every mass set to 25 u, melted the middle of the stack at 5000 K, held it at 3200 K for 4.5 ps, cooled it to 1400 K in 9 ps and then to 100 K, and relaxed it. r²SCAN at 500 eV (PAW, Γ point, dipole correction) then relaxed it for up to 12 steps, towards 0.12 eV/Å. Atoms tagged 0 stayed where the potentials put them, and those tagged 2 moved as one body. The undoped stacks' and crystalline oxides' values were calculated beforehand in the DFT code, with the same PAW files. A threshold shift is the vacuum step of a blank, which is the same stack with a layer of HfO₂, less this stack's.", "check_against_measurements": "This method missed its check: for six elements, differences between mean shifts were 0.32 V off, where 0.25 was allowed and predicting no change gives 0.44. That supports a large change's direction, and not its size. The other quantities are unchecked. No measured shift was compared for In. No measured shift was compared for U.", "limits": "There is no silicon channel, gate metal or fixed charge, and the layer was put at the interface by hand. The potentials have no explicit long-range electrostatics. PET-MAD's energies favour large dipoles more than r²SCAN's do, so it probably exaggerates differences between layers. The slab's free faces can set its gap. The melt's height is fixed by an assumed volume for each oxide, which the added thickness mostly repeats.", "note": "This is one small glass. Its step scatters from glass to glass by 0.6 to 1.2 V, depending on the layer, so only the mean of many is a prediction. A state's shares are as the DFT code divides it among the atoms, and another division would give other shares.", "zero_of_the_shifts": "The blank only adds HfO₂ to HfO₂, which should shift nothing, yet its vacuum step lies 0.26 ± 0.05 V from that of the stack with no layer, for an unknown cause. So the zero of these shifts is unsure by about that much, and those from the blank were mostly more negative than the measured ones. This layer's mean shift is negative from the blank and positive from the stack with no layer, so the calculation doesn't show which way it moves a threshold.", "threshold_shift_of_all_cells_V": {"mean": -0.14, "standard_error": 0.062, "cells": 125, "mean_from_the_stack_with_no_layer": 0.115}, "r2SCAN": {"vacuum_step_hafnia_less_silica_eV": -1.967, "slab_gap_eV": 2.101, "highest_filled_state_shares": {"Si": 0.0, "O": 0.79, "Hf": 0.01, "In": 0.01, "U": 0.19}, "lowest_empty_state_shares": {"Si": 0.0, "O": 0.1, "Hf": 0.0, "In": 0.0, "U": 0.89}, "threshold_shift_V": 0.188, "largest_force_left_eV_per_angstrom": 0.115, "dopants": {"In": {"effective_coordination_number": 4.82, "oxygen_bond_angstrom": 2.123, "share_of_its_oxygens_on_Si": 0.12, "share_of_its_oxygens_on_Hf": 0.59}, "U": {"effective_coordination_number": 3.92, "oxygen_bond_angstrom": 1.982, "share_of_its_oxygens_on_Si": 0.06, "share_of_its_oxygens_on_Hf": 0.47}}, "Si_O_Si_bridges": 46, "oxygens_on_one_Si": 4, "O_O_bonds": 0}, "structure_from_the_learned_potentials": {"cell_angstrom": [10.5, 10.5, 30.0], "elements": "Si O O Si O O O O O O O O O O Si O O O O Si O Si O Si O O O Si O O Si O Si Si O O O O O Si O O Si Si Si Si Si O O O O O O Si Si O O O Si Si Si Si O O O O O O Si Si O O O O O Hf O O Hf Hf O O O Hf Hf O Hf O Hf O O Hf O O O O O O O O O O Hf Hf O Hf O Hf Hf Hf O O Hf O O O O O O O O Hf O O O O O O Hf O O Hf O Hf Hf O Hf O Hf Hf Hf O O O In O O In O In O O O U U O O O In O O O O O O U U O O O", "tags": "01100000110010110111111101010010011001101110101111100110110000110000011012222112121222122211122222122121112111112111221112112121122211112221212211111111111111111111111111", "positions_angstrom": [[5.218, 5.362, 8.091], [1.05, 6.018, 11.741], [8.033, 3.741, 9.405], [4.324, 3.213, 6.202], [1.137, 1.319, 6.018], [6.629, 0.207, 6.221], [0.399, 10.289, 8.172], [4.559, 6.758, 7.532], [2.398, 4.751, 9.888], [2.298, 1.268, 12.668], [2.836, 3.386, 5.56], [2.194, 7.564, 6.748], [0.626, 7.994, 10.087], [7.838, 1.337, 8.338], [1.61, 3.429, 9.38], [9.385, 5.959, 10.143], [4.456, 1.588, 6.331], [9.143, 9.562, 9.853], [6.142, 6.953, 11.738], [9.691, 0.156, 10.951], [5.415, 5.453, 9.662], [4.413, 9.824, 9.552], [3.468, 0.12, 10.567], [6.093, 2.816, 12.305], [0.028, 6.51, 5.6], [9.474, 10.134, 12.439], [10.154, 7.907, 7.753], [10.379, 6.887, 11.037], [5.563, 3.87, 5.326], [4.366, 4.037, 7.625], [3.013, 2.617, 13.242], [4.326, 9.26, 6.38], [7.028, 4.199, 6.028], [9.336, 4.682, 9.166], [9.42, 7.52, 12.16], [3.38, 8.829, 8.744], [7.637, 2.713, 6.236], [5.532, 9.127, 10.488], [9.04, 8.559, 14.537], [1.472, 2.885, 6.297], [3.78, 5.99, 11.668], [7.214, 9.038, 12.657], [5.844, 8.523, 11.975], [0.607, 7.782, 6.43], [2.402, 5.19, 11.468], [0.201, 0.11, 6.551], [8.785, 8.77, 12.955], [4.592, 2.398, 12.869], [0.802, 0.166, 10.782], [1.431, 7.892, 13.818], [4.634, 8.862, 12.989], [1.792, 2.91, 7.888], [9.182, 0.542, 6.24], [5.323, 5.672, 11.259], [7.785, 2.168, 9.777], [9.522, 5.233, 7.649], [6.5, 2.128, 10.822], [2.188, 2.292, 10.313], [10.381, 8.952, 8.985], [7.81, 1.194, 6.736], [5.103, 0.162, 6.772], [3.623, 8.076, 7.319], [0.047, 3.7, 9.58], [9.016, 1.576, 10.655], [5.194, 0.178, 8.38], [0.514, 9.245, 5.716], [6.644, 5.122, 7.323], [0.252, 3.848, 5.824], [9.777, 5.136, 6.062], [2.183, 0.906, 11.096], [2.419, 3.969, 12.542], [8.309, 4.967, 5.34], [0.115, 10.201, 20.799], [5.418, 8.512, 22.849], [5.42, 5.794, 22.665], [1.922, 7.048, 24.246], [1.921, 5.794, 22.665], [5.78, 9.843, 18.757], [8.734, 6.021, 20.593], [5.416, 1.792, 24.238], [7.025, 1.738, 20.77], [3.667, 0.5, 24.603], [3.63, 8.085, 16.263], [7.168, 9.63, 23.135], [0.169, 4.385, 23.152], [1.916, 3.268, 22.856], [5.817, 0.632, 17.208], [7.165, 2.94, 24.672], [8.915, 1.793, 24.24], [8.918, 3.271, 22.859], [7.914, 4.158, 15.985], [3.64, 3.352, 19.203], [1.423, 2.41, 19.936], [7.168, 8.194, 24.668], [1.912, 0.544, 22.651], [8.922, 5.799, 22.671], [8.915, 0.546, 22.652], [1.92, 8.515, 22.848], [1.21, 7.743, 20.132], [0.166, 2.939, 24.674], [5.417, 0.542, 22.65], [1.761, 10.3, 18.646], [3.668, 4.382, 23.145], [2.083, 0.587, 20.48], [0.272, 1.81, 16.423], [5.331, 5.841, 20.58], [3.67, 8.196, 24.667], [2.063, 6.079, 20.507], [8.542, 9.693, 16.096], [0.165, 3.701, 19.094], [6.891, 7.083, 20.371], [3.623, 4.591, 21.076], [5.419, 7.046, 24.247], [3.809, 6.79, 19.698], [0.036, 4.269, 17.2], [8.634, 4.934, 18.873], [7.165, 0.498, 24.607], [3.672, 5.751, 24.62], [2.076, 4.8, 18.951], [7.186, 9.731, 20.965], [3.801, 1.818, 20.514], [3.669, 9.631, 23.131], [7.228, 4.66, 21.104], [0.096, 4.954, 20.809], [7.169, 5.751, 24.625], [10.338, 6.172, 15.373], [8.919, 8.517, 22.857], [9.18, 7.681, 19.625], [8.715, 0.587, 20.476], [5.419, 3.267, 22.853], [0.176, 5.752, 24.628], [1.915, 1.792, 24.239], [10.08, 3.473, 14.238], [5.403, 0.522, 20.476], [7.284, 8.371, 18.877], [5.45, 4.391, 19.291], [0.17, 9.633, 23.133], [0.164, 0.498, 24.608], [8.921, 7.05, 24.253], [0.212, 8.924, 18.829], [7.168, 4.385, 23.15], [4.172, 4.471, 17.248], [3.666, 2.94, 24.668], [0.173, 8.196, 24.667], [7.216, 3.28, 19.379], [7.613, 1.285, 16.702], [7.151, 2.522, 13.478], [8.95, 5.77, 16.878], [2.54, 2.743, 14.803], [1.122, 4.296, 15.388], [5.949, 4.403, 12.0], [4.203, 0.565, 16.058], [2.002, 10.007, 15.196], [3.961, 6.338, 17.213], [8.624, 2.513, 15.158], [10.439, 9.505, 16.772], [8.68, 9.993, 18.716], [8.238, 7.765, 17.161], [4.628, 9.341, 14.906], [9.171, 2.325, 19.449], [9.038, 0.69, 14.716], [2.486, 5.845, 15.79], [6.463, 9.543, 15.968], [2.725, 2.288, 17.659], [1.104, 7.475, 17.49], [1.105, 7.808, 15.571], [2.007, 0.96, 16.435], [5.473, 1.971, 18.649], [5.699, 7.022, 17.848], [3.704, 9.863, 21.025]]}, "structure_after_r2SCAN": {"cell_angstrom": [10.5, 10.5, 30.0], "elements": "Si O O Si O O O O O O O O O O Si O O O O Si O Si O Si O O O Si O O Si O Si Si O O O O O Si O O Si Si Si Si Si O O O O O O Si Si O O O Si Si Si Si O O O O O O Si Si O O O O O Hf O O Hf Hf O O O Hf Hf O Hf O Hf O O Hf O O O O O O O O O O Hf Hf O Hf O Hf Hf Hf O O Hf O O O O O O O O Hf O O O O O O Hf O O Hf O Hf Hf O Hf O Hf Hf Hf O O O In O O In O In O O O U U O O O In O O O O O O U U O O O", "tags": "01100000110010110111111101010010011001101110101111100110110000110000011012222112121222122211122222122121112111112111221112112121122211112221212211111111111111111111111111", "positions_angstrom": [[5.218, 5.362, 8.091], [1.105, 6.056, 11.736], [8.078, 3.761, 9.399], [4.324, 3.213, 6.202], [1.137, 1.319, 6.018], [6.629, 0.207, 6.221], [0.399, 10.289, 8.172], [4.559, 6.758, 7.532], [2.435, 4.837, 9.83], [2.309, 1.351, 12.595], [2.836, 3.386, 5.56], [2.194, 7.564, 6.748], [0.653, 8.033, 10.095], [7.838, 1.337, 8.338], [1.675, 3.476, 9.364], [9.442, 5.973, 10.137], [4.456, 1.588, 6.331], [9.16, 9.592, 9.851], [6.266, 6.963, 11.693], [9.745, 0.221, 10.894], [5.456, 5.444, 9.654], [4.428, 9.812, 9.536], [3.515, 0.11, 10.582], [6.106, 2.853, 12.246], [0.028, 6.51, 5.6], [9.617, 10.168, 12.38], [10.154, 7.907, 7.753], [10.422, 6.907, 11.032], [5.563, 3.87, 5.326], [4.366, 4.037, 7.625], [3.066, 2.672, 13.157], [4.326, 9.26, 6.38], [7.028, 4.199, 6.028], [9.391, 4.686, 9.171], [9.451, 7.534, 12.148], [3.38, 8.829, 8.744], [7.637, 2.713, 6.236], [5.595, 9.106, 10.407], [9.16, 8.711, 14.473], [1.472, 2.885, 6.297], [3.834, 6.114, 11.606], [7.304, 9.112, 12.567], [5.953, 8.536, 11.885], [0.607, 7.782, 6.43], [2.474, 5.282, 11.404], [0.201, 0.11, 6.551], [8.873, 8.839, 12.888], [4.642, 2.382, 12.851], [0.839, 0.32, 10.666], [1.515, 8.117, 13.528], [4.727, 8.85, 12.883], [1.792, 2.91, 7.888], [9.182, 0.542, 6.24], [5.371, 5.721, 11.235], [7.787, 2.195, 9.75], [9.522, 5.233, 7.649], [6.481, 2.182, 10.766], [2.381, 2.371, 10.263], [10.381, 8.952, 8.985], [7.81, 1.194, 6.736], [5.103, 0.162, 6.772], [3.623, 8.076, 7.319], [0.108, 3.713, 9.608], [8.992, 1.608, 10.662], [5.194, 0.178, 8.38], [0.514, 9.245, 5.716], [6.644, 5.122, 7.323], [0.252, 3.848, 5.824], [9.777, 5.136, 6.062], [2.248, 0.974, 11.025], [2.538, 4.058, 12.477], [8.309, 4.967, 5.34], [0.152, 10.308, 20.502], [5.459, 8.653, 22.554], [5.461, 5.934, 22.37], [1.963, 7.188, 23.951], [1.962, 5.935, 22.37], [5.829, 10.027, 18.47], [8.804, 6.166, 20.295], [5.457, 1.933, 23.943], [7.078, 1.865, 20.452], [3.708, 0.64, 24.308], [3.658, 8.331, 16.049], [7.208, 9.771, 22.84], [0.21, 4.526, 22.857], [1.957, 3.408, 22.561], [5.858, 0.845, 16.955], [7.206, 3.08, 24.377], [8.956, 1.933, 23.946], [8.959, 3.411, 22.564], [7.954, 4.376, 15.68], [3.711, 3.493, 18.945], [1.441, 2.527, 19.655], [7.208, 8.335, 24.374], [1.953, 0.685, 22.356], [8.963, 5.939, 22.376], [8.956, 0.686, 22.357], [1.961, 8.655, 22.553], [1.248, 7.828, 19.888], [0.207, 3.08, 24.379], [5.458, 0.682, 22.356], [1.845, 10.404, 18.393], [3.709, 4.523, 22.85], [2.12, 0.734, 20.211], [0.292, 1.931, 16.402], [5.395, 5.98, 20.286], [3.711, 8.337, 24.372], [2.086, 6.152, 20.236], [8.641, 9.935, 16.001], [0.218, 3.81, 18.757], [6.944, 7.215, 20.088], [3.675, 4.729, 20.781], [5.46, 7.187, 23.952], [3.833, 6.901, 19.415], [0.088, 4.439, 16.867], [8.721, 5.084, 18.573], [7.206, 0.638, 24.312], [3.713, 5.892, 24.325], [2.095, 4.908, 18.662], [7.231, 9.869, 20.66], [3.827, 1.97, 20.274], [3.71, 9.771, 22.836], [7.29, 4.805, 20.81], [0.137, 5.058, 20.512], [7.21, 5.892, 24.33], [10.451, 6.358, 15.055], [8.96, 8.658, 22.562], [9.207, 7.858, 19.367], [8.759, 0.694, 20.155], [5.46, 3.407, 22.558], [0.217, 5.892, 24.333], [1.956, 1.933, 23.944], [10.202, 3.563, 14.023], [5.432, 0.673, 20.191], [7.274, 8.49, 18.581], [5.53, 4.517, 19.019], [0.211, 9.773, 22.838], [0.205, 0.638, 24.313], [8.962, 7.19, 23.958], [0.303, 8.999, 18.573], [7.209, 4.525, 22.855], [4.184, 4.746, 17.035], [3.707, 3.081, 24.374], [0.214, 8.336, 24.372], [7.298, 3.43, 19.091], [7.668, 1.562, 16.533], [7.208, 2.561, 13.38], [9.031, 5.957, 16.552], [2.556, 2.838, 14.704], [1.227, 4.53, 15.088], [5.917, 4.443, 12.019], [4.252, 0.747, 15.801], [2.047, 10.199, 14.946], [3.905, 6.589, 17.005], [8.717, 2.704, 14.975], [10.582, 9.648, 16.543], [8.703, 10.145, 18.339], [8.328, 7.906, 16.921], [4.752, 9.52, 14.717], [9.223, 2.453, 19.174], [9.139, 0.866, 14.589], [2.617, 6.066, 15.423], [6.58, 9.753, 15.778], [2.808, 2.423, 17.428], [1.245, 7.597, 17.231], [1.159, 8.054, 15.272], [2.026, 1.087, 16.26], [5.445, 2.129, 18.4], [5.735, 7.214, 17.589], [3.753, 10.006, 20.735]]}, "run_times": ["melt and quench of 2 cells with the learned potential PET-MAD, 64 runs (170 atoms): 2,720 to 5,560 s each on 4 vCPUs (AMD EPYC, Intel Xeon).", "r²SCAN relaxation, 128 runs (170 atoms): 458 to 3,159 s each on 16 vCPUs (AMD EPYC, Intel Xeon).", "HSE06 single point, 4 runs (170 atoms): 828 to 1,350 s each on 16 vCPUs (AMD EPYC, Intel Xeon)."]}